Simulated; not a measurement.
{"formula": "AcAgOSe", "space_group": "P4/nmm", "property": "refractive index and optical absorption", "method": {"name": "r²SCAN by independent particles, moved to HSE06's gap, without excitons, local fields, phonons or spin–orbit coupling", "program": "dft", "known_error": "In our tests on 54 crystals with direct gaps over 1.2 eV, it missed the refractive index measured below the gap by 3% on average, while Abbe numbers were about a quarter too high, and absorption near the edge was often only half the measured."}, "notes": ["The onsets share the error of HSE06's gap. In our tests on 80 compounds of Cu or Ag, HSE06 missed the measured gap by 0.35 eV on average, and was usually too narrow.", "The remaining notes are on the crystal's structure and ground state.", "r²SCAN puts Cu's and Ag's filled d levels too high, so such a compound's gap is typically 0.6 to 1.1 eV too narrow, and can close.", "With spin–orbit coupling a gap in r²SCAN is usually too narrow, so it needn't be nearer the real one than the gap without."], "caution": "Some of these results are doubtful; see the notes after them.", "values": {"refractive_index_at_long_wavelengths": 2.5, "electronic_permittivity": 6.23, "refractive_index_at_589_nm": 2.73, "refractive_index_at_589_nm_by_polarisation": {"across c": 2.76, "along c": 2.68}, "birefringence_at_long_wavelengths": 0.005, "birefringence_at_589_nm": 0.08, "abbe_number": null, "onset_of_direct_absorption_at_1_per_μm_eV": 1.99, "onset_above_band_gap_eV": 0.05, "onset_of_direct_absorption_at_10_per_μm_eV": 3.49, "direct_absorption_at_589_nm_per_μm": 1.8, "efficiency_of_an_ideal_solar_cell_0.5_μm_thick_by_direct_absorption_percent": 21.4}, "structure": {"origin_choice": 2, "cell": {"a": 4.242, "c": 9.51}, "sites": [["Ag", "2a", 0.75, 0.25, 0], ["Ac", "2c", 0.25, 0.25, 0.3657], ["O", "2b", 0.75, 0.25, 0.5], ["Se", "2c", 0.25, 0.25, 0.8123]], "relaxed_in": "r²SCAN", "starting_structure": "a calculated one from the Alexandria database"}, "ground_state": {"method": "r²SCAN", "program": "dft", "energy_above_hull_meV_per_atom": 0, "magnetic_order": "none"}, "notes_on_the_results": {"notes": ["Every transition is moved up by 0.47 eV, which makes the least direct gap 1.95 eV, as in HSE06. That is also its band gap.", "The transition across r²SCAN's least direct gap, at Γ, is allowed: its Kane energy 2|p|²/m is 3.11 eV, as a mean over polarisations (4.7 across c and 0.00 along c). That is summed over the 2 transitions within about 0.03 eV of the lowest.", "Some polarisation reaches 1 per μm at 1.97 eV, and at 2.61 eV all of them do, a spread of 0.64 eV. By axis, it is first reached at 1.97 eV across c and 2.61 eV along c.", "Up to 9 eV, the mean ε₂, smoothed by 0.1 eV, has peaks of 8.7 at 5.3 eV, 8.0 at 6.0 eV and 7.8 at 7.6 eV.", "Light of 589 nm lies above the direct gap, so the index there is the real part of a complex one, which we haven't tested and which can change fast with the wavelength. The mean index rises by 0.0923 from 656 to 486 nm, for an Abbe number of 18.7, which doesn't count, since the crystal absorbs at or near those wavelengths.", "Sunlight (AM1.5G) offers 15.8 mA/cm² above the band gap of 1.95 eV, of which a film 500 nm thick on a mirror, with no reflection at its front, absorbs 14.1. With only the radiative loss of a perfect absorber with that gap, a film's efficiency would be 21.4%.", "Spin–orbit coupling, which is left out, narrows the least direct gap by 0.16 eV, and may move the onsets by as much. The absorption at 589 nm could then be much stronger."]}, "run_times": {"this_property": ["HSE06 single point with band energies (8 atoms, 147 k-points, bands at 1 k-point): 30 s on 32 vCPUs (Intel Xeon).", "r²SCAN single point with independent-particle optics, 2 runs (8 atoms, 100 k-points): 14 s (1 k-point for the optics, 37 empty bands) and 2.5 min (57 empty bands, k·p interpolation between the k-points) on 4 vCPUs (AMD EPYC).", "Together these used 27 vCPU-minutes."]}}